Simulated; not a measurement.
{"formula": "FeH3", "space_group": "Pm-3m", "property": "band gap", "method": {"name": "HSE06, without phonons or spin–orbit coupling", "program": "dft", "known_error": "In our tests HSE06 closed several narrow gaps, of up to 0.3 eV, and an optical one of 0.75 eV. A zero can also be false where the real crystal has a lower symmetry."}, "notes": ["The remaining notes are on the crystal's structure and ground state.", "r²SCAN can give a metal moments that are too large, or that the real one lacks, and can choose the wrong order."], "caution": "Some of these results are doubtful; see the notes after them.", "values": {"band_gap_eV": 0.0}, "structure": {"cell": {"a": 2.664}, "sites": [["Fe", "1a", 0, 0, 0], ["H", "3c", 0, 0.5, 0.5]], "relaxed_in": "r²SCAN", "starting_structure": "a calculated one from the Open Quantum Materials Database"}, "ground_state": {"method": "r²SCAN", "program": "dft", "energy_above_hull_meV_per_atom": 391, "band_gap_eV": 0.0, "magnetic_order": "antiferromagnetic"}, "notes_on_the_results": {"notes": ["HSE06's state is the lower of two that were found with the d or f orbitals filled differently, by 1 meV per atom.", "The remaining notes are on the crystal's structure and ground state.", "In its magnetic order, a distortion strains the crystal by up to 1.6%, which is averaged out in the structure that is given."]}, "run_times": {"this_property": ["HSE06 single point with band energies, 2 runs (8 atoms, 490 k-points, bands at 13 k-points, spin-polarised): 15 to 22 s each on 16 vCPUs (AMD EPYC).", "PBEsol+U single point, 2 runs (8 atoms, 64 k-points, spin-polarised): 4 s each on 4 vCPUs (Intel Xeon).", "PBEsol+U search for the lowest filling of the orbitals (8 atoms, 64 k-points, spin-polarised, light settings): 11 s on 4 vCPUs (Intel Xeon).", "Together these used 11 vCPU-minutes."]}}